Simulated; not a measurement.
{"formula": "Mo2GaC", "space_group": "P6_3/mmc", "property": "plasma frequency and Fermi velocity", "method": {"name": "r²SCAN", "program": "The DFT code and BoltzTraP2 26.3.1", "known_error": "In our tests on 28 metals, its plasma frequencies missed the measured ones by 13% in the median and were mostly too high, most of all in the magnets Fe and FeSn, at 1.7 and 2.6 times the measured."}, "notes": ["BoltzTraP2 interpolated the bands from 2560 irreducible k-points. The sums over the Fermi surface are at 300 K, without spin–orbit coupling. The plasma frequency is Drude's, unscreened. All electrons are taken to have one mean free path λ, which isn't calculated. Correlations that make electrons heavier are left out."], "structure": {"cell": {"a": 3.056, "c": 13.089}, "sites": [["Mo", "4f", "1/3", "2/3", 0.5889], ["Ga", "2c", "1/3", "2/3", 0.25], ["C", "2a", 0, 0, 0]], "relaxed_in": "r²SCAN", "starting_structure": "a calculated one from the Materials Project"}, "values": {"plasma_frequency_eV": 5.26, "rms_fermi_velocity_1e5_m_per_s": 5.06, "resistivity_times_mean_free_path_1e-16_ohm_m2": 9.31, "lowest_plasma_frequency_eV": 3.82, "highest_plasma_frequency_eV": 5.85, "resistivity_times_mean_free_path_along_best_axis_1e-16_ohm_m2": 7.68, "resistivity_times_mean_free_path_along_worst_axis_1e-16_ohm_m2": 16.2}, "ground_state": {"method": "r²SCAN", "program": "dft", "energy_above_hull_meV_per_atom": 46, "magnetic_order": "none"}, "notes_on_the_results": {"notes": ["The plasma frequency is 5.85 eV in the ab plane and 3.82 along c, with a root mean square of 5.26.", "The resistivity times λ is 7.68 × 10⁻¹⁶ Ω m² in the ab plane and 16.2 along c, with a harmonic mean of 9.31."]}, "run_times": {"this_property": ["r²SCAN single point with band energies, 2 runs (8 atoms, 507 k-points): 16 s (bands at 81 k-points) and 21 s (bands at 144 k-points) on 4 vCPUs (Intel Xeon).", "r²SCAN single point with band energies, 8 runs (8 atoms, 507 k-points): from 4 s (bands at 320 k-points) to 24 s (bands at 1,014 k-points) on 16 vCPUs, summing to 77 s.", "BoltzTraP2, band interpolation and Boltzmann transport, 5 runs (8 atoms, 6 bands): from 7 s (364 irreducible k-points) to 70 s (2,560 irreducible k-points) on 4 vCPUs (AMD EPYC), summing to 1.8 min.", "Together these used 30 vCPU-minutes."]}}